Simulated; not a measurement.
{"formula": "Dy3Mn3Ga2Si", "space_group": "P-62m", "property": "plasma frequency and Fermi velocity", "method": {"name": "r²SCAN", "program": "Our DFT code and BoltzTraP2 26.3.1", "known_error": "In our tests on 28 metals, its plasma frequencies missed the measured ones by 13% in the median and were mostly too high, most of all in the magnets Fe and FeSn, at 1.7 and 2.6 times the measured."}, "notes": ["BoltzTraP2 interpolated the bands from 432 irreducible k-points. The sums over the Fermi surface are at 300 K, without spin–orbit coupling, averaged over magnetic domains. The plasma frequency is Drude's, unscreened. All electrons are taken to have one mean free path λ, which isn't calculated. Correlations that make electrons heavier are left out.", "These are the figures of the magnetic order that is given, and can change much with that order.", "The remaining notes are on the crystal's structure and ground state.", "Dy is calculated as trivalent, with its 4f electrons held in the core, so their moment and levels are left out. Its PAW file is pslibrary's, regenerated with an added f projector that was set by agreement with VASP.", "r²SCAN can give a metal moments that are too large, or that the real one lacks, and can choose the wrong order.", "r²SCAN's large moments on Mn made several metals' volumes over 5% too large in our tests."], "caution": "The crystal's structure or ground state is in some doubt; see the notes after the results.", "values": {"plasma_frequency_eV": 1.67, "rms_fermi_velocity_1e5_m_per_s": 2.02, "resistivity_times_mean_free_path_1e-16_ohm_m2": 43.0, "lowest_plasma_frequency_eV": 0.83, "highest_plasma_frequency_eV": 2.64, "resistivity_times_mean_free_path_along_best_axis_1e-16_ohm_m2": 18.9, "resistivity_times_mean_free_path_along_worst_axis_1e-16_ohm_m2": 117}, "structure": {"cell": {"a": 7.075, "c": 4.137}, "sites": [["Dy", "3f", 0.4165, 0, 0], ["Mn", "3g", 0.7698, 0, 0.5], ["Ga", "2d", "1/3", "2/3", 0.5], ["Si", "1a", 0, 0, 0]], "relaxed_in": "r²SCAN", "starting_structure": "a calculated one from the Materials Project"}, "ground_state": {"method": "r²SCAN", "program": "our DFT code", "energy_above_hull_meV_per_atom": 28, "magnetic_order_without_4f_moments": "antiferromagnetic"}, "notes_on_the_results": {"notes": ["The plasma frequency is 0.83 eV in the ab plane and 2.64 along c, with a root mean square of 1.67. On their own k-mesh, these sums have 0.52 states per eV and atom at the Fermi level.", "The resistivity times λ is 117 × 10⁻¹⁶ Ω m² in the ab plane and 18.9 along c, with a harmonic mean of 43.0.", "The remaining notes are on the crystal's structure and ground state.", "The crystal lies 28 meV per atom above another structure of this formula, one from the Materials Project in space group P-6.", "A non-collinear magnetic order, of which none was calculated, is likely to be lower.", "In its magnetic order, a distortion strains the crystal by up to 0.6% and shifts atoms by up to 0.03 Å, which is averaged out in the structure that is given."]}, "run_times": {"this_property": ["Our DFT code, r²SCAN single point with band energies, 5 runs (18 atoms, 288 k-points, spin-polarised): from 2.0 min (bands at 64 k-points) to 5.8 min (bands at 432 k-points) on 16 vCPUs (AMD EPYC), summing to 18 min.", "BoltzTraP2, band interpolation and Boltzmann transport, 3 runs (18 atoms): from 3 s (20 bands, 64 irreducible k-points) to 5 s (22 bands, 432 irreducible k-points) on 4 vCPUs (Intel Xeon), summing to 12 s.", "Together these used 4.7 vCPU-hours."]}}